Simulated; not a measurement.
{"formula": "YMnW2O8", "space_group": "P-1", "property": "relaxed structure and formation energy", "method": {"name": "r²SCAN+U (U = 1.7 eV on Mn and 3 eV on W)", "program": "dft", "known_error": "On oxides and halides with a U in our tests, it missed measured formation enthalpies by 0.03 eV per atom and volumes by 1% on average. Its competing phases and elements may have used one too. Put on one zero, their energies agreed within 0.13 meV per atom in nine of ten, but about one magnetic run in fifty ended in another state."}, "notes": ["A learned potential took the relaxation's first steps, and DFT finished it. No distortion of lower symmetry was looked for, except any that an order of spins or orbitals brings, so the crystal may be unstable against one.", "The values with spin–orbit coupling rest on a further run, with no atom moved and the spins started along c. All the others leave it out.", "The hull is built from a list of measured and predicted phases of these elements, in the same method. Most of those were relaxed by a learned potential and then loosely by DFT, which in a few left the potential's cell as it was.", "The energies of the metals with a U, and of O₂, F₂ and Cl₂, each have a shift that is fitted to measured formation enthalpies.", "A label such as W1 counts that element's sites, in the structure's order.", "The formation energy is relative to hcp Y (ferromagnetic in r²SCAN, unlike the real metal; the moments lower that metal by about 40 meV per Y atom), Mn's fitted energy, W's fitted energy and O₂'s fitted energy.", "Its gap is called direct or indirect in the zone of the magnetic cell, which is twice as large as the crystal's primitive cell and folds its bands.", "The formation energy isn't corrected for spin–orbit coupling.", "The gap in r²SCAN+U may be too narrow, but a U on Mo or W can also open a gap in a crystal that is really a metal.", "The magnetic orders were compared without spin–orbit coupling, which is strong on W, and can change which is lowest.", "r²SCAN+U can choose the wrong magnetic order, or give one to a crystal that really has none."], "caution": "Some of these results are doubtful; see the notes after them.", "values": {"formation_energy_eV_per_atom": -2.59, "energy_above_hull_meV_per_atom": 31, "band_gap_eV": 0.98, "gap_is_direct": false, "least_direct_gap_eV": 1.01, "density_g_per_cm3": 7.29, "volume_Å3_per_atom": 12.15, "magnetic_order": "antiferromagnetic", "kind_of_order_is_decided_in_this_method": true, "net_moment_μB_per_formula_unit": 0.0, "band_gap_with_spin_orbit_eV": 0.96, "dimensions_of_bonding": 3, "is_polar": false, "nearest_neighbours_Å": {"W–O": 1.78, "Mn–O": 2.07, "Y–O": 2.18}, "neighbours": {"Y": "7 O at 2.18 to 2.56 Å [1 more O at 3.17 Å]", "Mn": "6 O (5 at 2.07 to 2.24 and 1 at 2.66 Å) [MnO₆ octahedron, uneven bonds, angles 72 to 114°; 2 more O at 3.00 to 3.04 Å]", "W1": "6 O at 1.86 to 2.18 Å [WO₆ octahedron, uneven bonds, angles 72 to 116°]", "W2": "6 O at 1.78 to 2.16 Å [WO₆ octahedron, uneven bonds, angles 71 to 104°]", "O1": "2 W at 1.98 and 2.18 Å, 1 Mn at 2.16 Å and 1 Y at 2.56 Å", "O2": "2 W at 1.92 and 2.16 Å and 1 Y at 2.26 Å", "O3, O4 and O5": "1 W at 1.79 to 1.88 Å, 1 Mn at 2.07 to 2.20 Å and 1 Y at 2.20 to 2.42 Å", "O6": "1 W at 1.78 Å, 1 Y at 2.34 Å and 1 Mn at 2.66 Å", "O7": "2 W at 1.96 and 2.10 Å and 1 Y at 2.18 Å", "O8": "2 W at 1.91 and 2.14 Å and 1 Mn at 2.24 Å"}, "shortest_distances_of_other_pairs_Å": {"W–W": 3.23, "Mn–W": 3.34, "Y–W": 3.35, "Y–Mn": 3.43}, "lowest_mixture_of_other_formulas": [{"formula": "MnWO4", "space_group": "P2/c", "share_of_atoms": 0.5, "formation_energy_eV_per_atom": -2.255, "structure_is_from": "the Materials Project"}, {"formula": "Y2WO6", "space_group": "P2/c", "share_of_atoms": 0.375, "formation_energy_eV_per_atom": -3.321, "structure_is_from": "the Materials Project"}, {"formula": "WO2", "space_group": "P4_2/mnm", "share_of_atoms": 0.125, "formation_energy_eV_per_atom": -1.988, "structure_is_from": "the Materials Project"}], "energy_above_that_mixture_meV_per_atom": 31}, "structure": {"cell": {"a": 5.066, "b": 5.728, "c": 10.085, "alpha": 91.88, "beta": 94.62, "gamma": 91.03}, "sites": [["Y", "2i", 0.2226, 0.2945, 0.2383], ["Mn", "2i", 0.2521, 0.2848, 0.7647], ["W", "2i", 0.2493, 0.8168, 0.0091], ["W", "2i", 0.2512, 0.8185, 0.4961], ["O", "2i", 0.0258, 0.0561, 0.8808], ["O", "2i", 0.0429, 0.1036, 0.4028], ["O", "2i", 0.0876, 0.6241, 0.3716], ["O", "2i", 0.1329, 0.5865, 0.8788], ["O", "2i", 0.3789, 0.6238, 0.1425], ["O", "2i", 0.4025, 0.6289, 0.6142], ["O", "2i", 0.4599, 0.1066, 0.1006], ["O", "2i", 0.4621, 0.0986, 0.6067]], "relaxed_in": "r²SCAN+U (U = 1.7 eV on Mn and 3 eV on W)", "before_relaxation": {"source": "a calculated one from the Materials Project", "space_group": "P-1", "cell": {"a": 5.226, "b": 5.874, "c": 10.119, "alpha": 90.49, "beta": 93.83, "gamma": 91.12}, "sites": [["Y", "2i", 0.2421, 0.3173, 0.2398], ["Mn", "2i", 0.2531, 0.3032, 0.7629], ["W", "2i", 0.243, 0.832, 0.0049], ["W", "2i", 0.249, 0.8301, 0.4957], ["O", "2i", 0.0446, 0.0789, 0.8841], ["O", "2i", 0.0543, 0.1087, 0.4027], ["O", "2i", 0.0952, 0.6338, 0.3712], ["O", "2i", 0.1258, 0.6091, 0.8771], ["O", "2i", 0.3905, 0.6282, 0.1408], ["O", "2i", 0.3896, 0.631, 0.6168], ["O", "2i", 0.4336, 0.1103, 0.097], ["O", "2i", 0.4537, 0.0986, 0.6056]]}}, "notes_on_the_results": {"notes": ["Through its 7 O, Y shares edges with 2 Mn and 2 W, and corners with 1 Mn and 6 W. Through its 6 O, Mn shares edges with 2 Y, and corners with 1 Y and 8 W. Through its 6 O, W1 shares edges with 2 Y and 2 W, and corners with 2 Y and 4 Mn. Through its 6 O, W2 shares edges with 2 W, and corners with 4 Y and 4 Mn.", "Another structure of this formula, one from the Materials Project in space group P1, lies 39 meV per atom above the crystal.", "In rougher runs, whose k-points may differ, another magnetic order lies only 3.4 meV per magnetic atom above the one that is given, and has a gap in r²SCAN+U that is about 0.3 eV narrower.", "Occupations of the d shells' natural orbitals, out of 1 for each spin, with U = 1.7 eV on Mn and 3 eV on W: Mn, majority 1.00, 0.99 × 3, 0.98 and minority 0.09, 0.06, 0.04, 0.03 × 2; W1, majority 0.96, 0.37, 0.35, 0.30, 0.29 and minority 0.36, 0.34, 0.28, 0.27, 0.22; W2, 0.39 × 2, 0.35, 0.34, 0.32 in both spins.", "The electrons with a U may settle in several states, and this is the lowest that a search found in this cell.", "A U works against bonds between atoms of Mo or W, and favours moments in their place. In our tests the U stretched the Mo–Mo pairs of four halides 0.6 to 0.7 Å beyond their measured lengths, which r²SCAN alone missed by 0.2 to 0.3. It stretched two other crystals' by 0.2, and left several as they were. In this crystal, atoms of Mo or W have moments, and their polyhedra share edges or faces. Not all such neighbours really bond. But if these do, their moments, their couplings and the gap may be false, and a form with shorter bonds may be more stable. An oxide may also seem much more stable than it is: of 36 with such moments, the U lowered the energy above the hull in 28, and by over 100 meV per atom in 11."]}, "run_times": {"relaxation_and_ground_state": ["The learned potential PET-OMat, first guess at the structure, which DFT may not use (24 atoms): 12 s on 4 vCPUs (AMD EPYC).", "r²SCAN+U single point, 3 runs (spin-polarised): from 23 s to 97 s (both of those: 24 atoms, 32 k-points) on 4 vCPUs (AMD EPYC), summing to 3.4 min.", "r²SCAN+U single point, 34 runs (spin-polarised): from 13 s (48 atoms, 12 k-points, light settings) to 2.0 min (48 atoms, 80 k-points) on 16 vCPUs, summing to 24 min.", "r²SCAN+U single point (24 atoms, 144 k-points, spin-polarised): 4 s on one H100 GPU.", "r²SCAN+U search for the lowest filling of the orbitals, 2 runs (spin-polarised, light settings): 58 s (48 atoms, 8 k-points) and 3.4 min (24 atoms, 12 k-points) on 4 vCPUs (Intel Xeon).", "r²SCAN+U relaxation (24 atoms, 72 k-points, spin-polarised, 22 steps): 13 s on one H100 GPU.", "r²SCAN+U relaxation, 3 runs (spin-polarised): from 58 s (24 atoms, 72 k-points, 8 steps) to 2.9 min (48 atoms, 40 k-points, 11 steps) on 16 vCPUs (AMD EPYC), summing to 5.1 min.", "r²SCAN+U single point with band energies, 3 runs (48 atoms, spin-polarised): from 32 s (24 k-points, bands at 15 k-points) to 2.3 min (80 k-points, bands at 146 k-points) on 16 vCPUs, summing to 3.9 min.", "r²SCAN+U+SOC single point with band energies (48 atoms, 24 k-points, bands at 15 k-points): 10 min on 32 vCPUs (AMD EPYC).", "Together these used 15 vCPU-hours and 17 s of an H100."]}}